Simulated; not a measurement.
{"formula": "Ni4TiGeO8", "space_group": "F-43m", "property": "surface energy and band edges", "of": {"face": "(3 1 1)", "terminations": ["half a plane of Ni, with 4 O at 0.63 Å and Ge at 0.94 Å beneath it as cut", "half a plane of Ni, with 4 O at 0.62 Å and Ti at 0.94 Å beneath it as cut"]}, "method": {"name": "r²SCAN+U (U = 2.4 eV on Ni and 1.4 eV on Ti) on a slab, with HSE06 for the band edges that are marked so", "program": "dft", "known_error": "Magnets with a gap are untested, and on ten faces of other crystals ionisation energies were on average 0.8 eV too low in r²SCAN and 0.4 eV off in HSE06, and up to 1.7 and 1.1 too low. No slab in those tests had a U."}, "notes": ["The slab was started in the crystal's magnetic order, and no other was tried at the face.", "The band edges are the crystal's own, and leave out the face's states in the gap, which either side may hold.", "The moments are sizes, for each element's outermost atoms, however deep those lie. Each is within a sphere whose radius is about 0.4 of its atom's shortest bond, so a change in that bond at the face changes the value by that alone.", "The cut leaves half of one plane on each side, and a face that ends in a whole plane can have very different values.", "The cut breaks 15.8 Ni–O (2.05 to 2.08 Å), 1.8 Ge–O (1.79 Å) and 1.8 Ti–O (1.83 Å) bonds per nm², for the two new faces together.", "The slab's two sides differ, so its energy and stress are their means, and any pair of numbers is in the order of the terminations.", "With a U, the d or f electrons at a face may have several states, and no other was sought.", "The slab is bare and stoichiometric. A learned potential (PET-OMat) chose its cut and starting positions, from which r²SCAN+U relaxed it, with its middle held. A reconstruction may have been missed.", "The remaining notes are on the crystal's structure and ground state.", "In our tests on oxides of divalent Mn or Ni, the gap in r²SCAN with a U was mostly too narrow, by up to 1.8 eV.", "r²SCAN+U can choose the wrong magnetic order, or give one to a crystal that really has none."], "caution": "Some of these results are doubtful; see the notes after them.", "structure": {"cell": {"a": 8.298}, "sites": [["Ni", "16e", 0.6256, 0.6256, 0.6256], ["Ti", "4a", 0, 0, 0], ["Ge", "4c", 0.25, 0.25, 0.25], ["O", "16e", 0.3744, 0.3744, 0.3744], ["O", "16e", 0.8723, 0.8723, 0.8723]], "relaxed_in": "r²SCAN+U (U = 2.4 eV on Ni and 1.4 eV on Ti)", "starting_structure": "a calculated one from the Materials Project", "slab": {"atoms": 196, "thickness_A": 17.5, "surface_cell": {"a": 10.16, "b": 11.73, "gamma": 106.8}}}, "values": {"mean_surface_energy_J_per_m2": 1.79, "ionisation_energy_eV": [6.69, 5.92], "electron_affinity_eV": [3.56, 2.79], "ionisation_energy_hse06_eV": [7.3, 6.55], "electron_affinity_hse06_eV": [3.12, 2.37], "filled_surface_states_above_valence_top_eV": 1.01, "empty_surface_states_below_conduction_bottom_eV": 0.83, "mean_tensile_surface_stress_averaged_over_directions_N_per_m": 0.7, "outer_atoms_move_out_from_slab_middle_A": [{"Ni": -0.32}, {"Ni": -0.33}], "moment_within_spheres_of_topmost_atoms_μB": [{"Ni": 1.53}, {"Ni": 1.54}], "their_moment_within_spheres_in_the_crystal_μB": [{"Ni": 1.69}, {"Ni": 1.69}]}, "ground_state": {"method": "r²SCAN+U", "program": "dft", "energy_above_hull_meV_per_atom": 2, "magnetic_order": "antiferromagnetic"}, "notes_on_the_results": {"notes": ["The face's states suggest that broken Ge–O bonds are left dangling, and a face that rebonds can have a far lower energy and other band edges."]}, "run_times": {"this_property": ["The learned potential PET-OMat, first guess at the structure, which DFT may not use (28 atoms): 9 s on 4 vCPUs (AMD EPYC).", "The learned potential PET-OMat, screening and relaxations of candidate slabs, 5 runs: from 10 s (at most 96 atoms) to 7.5 min (at most 191 atoms, 4 faces) on 16 vCPUs, summing to 17 min.", "r²SCAN+U single point, 21 runs (spin-polarised): from 30 s (56 atoms, 9 k-points, cell with vacuum) to 9.8 min (196 atoms, 4 k-points, cell with vacuum) on 16 vCPUs (AMD EPYC), summing to 81 min.", "r²SCAN+U single point (28 atoms, 48 k-points, spin-polarised): 95 s on 4 vCPUs (AMD EPYC).", "r²SCAN+U single point, 3 runs (spin-polarised, cell with vacuum): from 18 min (140 atoms, 60 k-points) to 34 min (196 atoms, 30 k-points) on 32 vCPUs (AMD EPYC), summing to 72 min.", "r²SCAN+U single point, 3 runs (28 atoms, spin-polarised): from 29 s (48 k-points) to 2.2 min (40 k-points) on 4 vCPUs, summing to 4.0 min.", "r²SCAN+U single point, 2 runs (56 atoms, spin-polarised, cell with vacuum): 38 s (25 k-points) and 99 s (16 k-points) on 16 vCPUs (AMD EPYC).", "r²SCAN+U relaxation in a fixed cell, 2 runs (56 atoms, 9 k-points, spin-polarised, cell with vacuum): 61 s (5 steps) and 94 s (6 steps) on 16 vCPUs (AMD EPYC).", "r²SCAN+U relaxation in a fixed cell, 6 runs (spin-polarised, cell with vacuum): from 2.0 min (84 atoms, 9 k-points, 5 steps) to 14 min (196 atoms, 4 k-points, 7 steps) on 16 vCPUs (AMD EPYC), summing to 40 min.", "r²SCAN+U single point with band energies, 4 runs (spin-polarised, cell with vacuum): from 3.6 min (84 atoms, 25 k-points, bands at 28 k-points) to 13 min (196 atoms, 4 k-points, bands at 14 k-points) on 16 vCPUs (AMD EPYC), summing to 34 min.", "r²SCAN+U single point with band energies (28 atoms, 32 k-points, bands at 1 k-point, spin-polarised): 25 s on 4 vCPUs (AMD EPYC).", "HSE06 single point with band energies (28 atoms, 32 k-points, bands at 2 k-points, spin-polarised): 1.8 min on 16 vCPUs (AMD EPYC).", "HSE06 single point, 4 runs (spin-polarised, cell with vacuum): from 3.9 min (56 atoms, 9 k-points) to 21 min (140 atoms, 4 k-points) on 16 vCPUs (AMD EPYC), summing to 40 min.", "Together these used 97 vCPU-hours.", "These runs were for 6 cuts of its faces together."]}}